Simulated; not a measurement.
{"formula": "LiNi3Si", "space_group": "Cmcm", "property": "relaxed structure and formation energy", "method": {"name": "r²SCAN", "program": "dft", "known_error": "On alloys and other crystals with few anions or none in our tests, it missed measured formation enthalpies by 0.05 eV per atom and volumes by 1.5% on average. Its competing phases and elements may have used any of our builds. Put on one zero, their energies agreed within 0.13 meV per atom in nine of ten, but about one magnetic run in fifty ended in another state."}, "notes": ["A learned potential took the relaxation's first steps, and DFT finished it. No distortion of lower symmetry was looked for, except any that an order of spins or orbitals brings, so the crystal may be unstable against one.", "The hull is built from a list of measured and predicted phases of these elements, in the same method. Most of those were relaxed by a learned potential and then loosely by DFT, which in a few left the potential's cell as it was.", "In our tests the cohesive energies of 22 transition metals missed by 0.4 eV per atom on average, and a compound carries its elements' errors in proportion.", "The states at the Fermi level are averaged over about 0.1 eV.", "A label such as Ni1 counts that element's sites, in the structure's order.", "The formation energy is relative to bcc Li, ferromagnetic fcc Ni and diamond Si.", "Our list of phases has no other structure of this formula, so none was compared."], "structure": {"cell": {"a": 3.793, "b": 14.277, "c": 3.802}, "sites": [["Li", "4c", 0, 0.1508, 0.25], ["Ni", "4c", 0, 0.5559, 0.25], ["Ni", "4c", 0, 0.7503, 0.25], ["Ni", "4c", 0, 0.9437, 0.25], ["Si", "4c", 0, 0.3507, 0.25]], "relaxed_in": "r²SCAN", "before_relaxation": {"source": "a calculated one from the Alexandria database", "space_group": "Cmcm", "cell": {"a": 3.853, "b": 14.327, "c": 3.862}, "sites": [["Li", "4c", 0, 0.1509, 0.25], ["Ni", "4c", 0, 0.5561, 0.25], ["Ni", "4c", 0, 0.7501, 0.25], ["Ni", "4c", 0, 0.9438, 0.25], ["Si", "4c", 0, 0.3505, 0.25]]}}, "values": {"formation_energy_eV_per_atom": -0.358, "energy_above_hull_meV_per_atom": 27, "cohesive_energy_eV_per_atom": 4.4, "band_gap_eV": 0.0, "states_at_fermi_level_per_eV_per_atom": 0.59, "unenhanced_sommerfeld_coefficient_mJ_per_K2_per_mol_of_atoms": 1.38, "density_g_per_cm3": 6.81, "volume_Å3_per_atom": 10.3, "magnetic_order": "none", "dimensions_of_bonding": 3, "is_polar": false, "nearest_neighbours_Å": {"Ni–Si": 2.32, "Li–Ni": 2.33}, "neighbours": {"Li": "8 Ni (4 at 2.33 and 4 at 2.37 Å) and 4 Si at 2.69 Å [1 more Si at 2.85 Å]", "Ni1": "2 Si at 2.32 Å, 2 Li at 2.33 Å and 9 Ni (4 at 2.48, 4 at 2.69 and 1 at 2.77 Å)", "Ni2": "4 Li at 2.37 Å, 4 Si (2 at 2.38 and 2 at 2.39 Å) and 6 Ni (4 at 2.69, 1 at 2.76 and 1 at 2.77 Å)", "Ni3": "2 Si at 2.32 Å, 2 Li at 2.33 Å and 9 Ni at 2.48 to 2.76 Å", "Si": "8 Ni (4 at 2.32, 2 at 2.38 and 2 at 2.39 Å) and 4 Li at 2.69 Å [1 more Li at 2.85 Å]"}, "shortest_distances_of_other_pairs_Å": {"Li–Li": 3.79, "Si–Si": 3.79}, "lowest_mixture_of_other_formulas": [{"formula": "LiNi2Si", "space_group": "Fm-3m", "share_of_atoms": 0.8, "formation_energy_eV_per_atom": -0.482, "structure_is_from": "the Materials Project"}, {"formula": "Ni", "share_of_atoms": 0.2}], "energy_above_that_mixture_meV_per_atom": 27}, "notes_on_the_results": {"notes": ["The relaxed crystal is itself among the listed phases, one from Alexandria.", "No lower state came from starting with parallel or opposed spins."]}, "run_times": {"relaxation_and_ground_state": ["The learned potential PET-OMat, first guess at the structure, which DFT may not use (10 atoms): 8 s on 4 vCPUs (Intel Xeon).", "r²SCAN single point, 12 runs: from 5 s (10 atoms, 320 k-points, light settings) to 78 s (20 atoms, 160 k-points, spin-polarised, light settings) on 4 vCPUs, summing to 5.9 min.", "r²SCAN relaxation, 2 runs (10 atoms): 17 s (384 k-points, 8 steps) and 46 s (972 k-points, 5 steps) on 4 vCPUs.", "r²SCAN single point with band energies (10 atoms, 450 k-points, bands at 351 k-points): 26 s on 4 vCPUs (Intel Xeon 6975P-C).", "Together these used 30 vCPU-minutes."]}}